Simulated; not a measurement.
{"formula": "Ba2MnHfTe5", "space_group": "Cmc2_1", "property": "altermagnetism and spin splitting", "method": {"name": "r²SCAN+rVV10", "program": "dft", "known_error": "Its classing of a given order agreed with a second analysis for all 137 antiferromagnets in our tests, so it is as sure as the calculated order and structure."}, "notes": ["The values leave out spin–orbit coupling.", "The remaining notes are on the crystal's structure and ground state.", "Without a U, the gap in r²SCAN+rVV10 of a compound with moments on an open d shell can be several times too narrow.", "With spin–orbit coupling a gap in r²SCAN+rVV10 is usually too narrow, so it needn't be nearer the real one than the gap without.", "r²SCAN+rVV10 can choose the wrong magnetic order, or give one to a crystal that really has none."], "caution": "The crystal's structure or ground state is in some doubt; see the notes after the results.", "values": {"is_altermagnet": false, "largest_spin_moment_within_a_sphere_μB": 4.23, "best_other_order_less_best_altermagnet_meV_per_magnetic_atom": -28}, "structure": {"cell": {"a": 4.433, "b": 19.961, "c": 13.895}, "sites": [["Ba", "4a", 0, 0.1248, 0], ["Ba", "4a", 0, 0.1145, 0.3745], ["Mn", "4a", 0, 0.433, 0.1248], ["Hf", "4a", 0, 0.2045, 0.7059], ["Te", "4a", 0, 0.06, 0.735], ["Te", "4a", 0, 0.3018, 0.0601], ["Te", "4a", 0, 0.2879, 0.3434], ["Te", "4a", 0, 0.3469, 0.6902], ["Te", "4a", 0, 0.4998, 0.9605]], "relaxed_in": "r²SCAN+rVV10", "starting_structure": "a calculated one from the Alexandria database"}, "ground_state": {"method": "r²SCAN+rVV10", "program": "dft", "energy_above_hull_meV_per_atom": 38, "magnetic_order": "antiferromagnetic"}, "notes_on_the_results": {"notes": ["In the calculated order, spins are opposed in all of the Mn–Mn pairs at 4.43 Å. The real crystal's pattern can be another.", "It isn't an altermagnet, since a translation takes one spin's atoms to the other's, which makes the two spins' bands the same at every k-point. Of the orders that were searched, the best altermagnet lies 28 meV per Mn higher. That compares the best order of each sort on the structure and k-points of the search's rougher runs, and so leaves out what each gains by relaxing.", "The remaining notes are on the crystal's structure and ground state.", "The crystal's relaxation moved far from the starting structure.", "The ground state's band edges weren't searched for again with spin–orbit coupling, so its gap with that may be too wide."]}}